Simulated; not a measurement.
{"formula": "C18H22CoN4O16", "space_group": "P-1", "property": "relaxed structure and formation energy", "method": {"name": "r²SCAN+rVV10", "program": "dft", "known_error": "On molecular and organic crystals with hydrogen in our tests, none with a Hubbard U, it put 14 formation energies 0.1 eV per atom below their measured enthalpies, and made volumes 5% too small, on average. Its competing phases and elements may have used any of our builds. Put on one zero, their energies agreed within 0.13 meV per atom in nine of ten, but about one magnetic run in fifty ended in another state."}, "notes": ["DFT took every step of the relaxation. No distortion of lower symmetry was looked for, except any that an order of spins or orbitals brings, so the crystal may be unstable against one.", "The hull is built from a list of measured and predicted phases of these elements, in the same method. Most of those were relaxed by a learned potential and then loosely by DFT, which in a few left the potential's cell as it was.", "In our tests the cohesive energies of 22 transition metals missed by 0.4 eV per atom on average, and a compound carries its elements' errors in proportion.", "The formation energy leaves out zero-point energy, which matters with so much hydrogen.", "The cohesive energy is relative to free atoms, and not to free molecules.", "An organic compound can lie far above the hull and still keep, since its bonds change only over high barriers.", "The groups are judged by their atoms' distances, and leave out bonds to metals.", "A label such as N1 counts that element's sites, in the structure's order.", "The formation energy is relative to N₂ molecules, H₂ molecules, ferromagnetic fcc Co (lower in r²SCAN+rVV10 than its usual form), graphite and O₂ molecules.", "Our list of phases has no other structure of this formula, so none was compared.", "Without a U, the gap in r²SCAN+rVV10 of a compound with moments on an open d shell can be several times too narrow.", "r²SCAN+rVV10 can choose the wrong magnetic order, or give one to a crystal that really has none."], "caution": "Some of these results are doubtful; see the notes after them.", "structure": {"cell": {"a": 6.278, "b": 8.604, "c": 11.724, "alpha": 89.42, "beta": 98.95, "gamma": 107.29}, "sites": [["N", "2i", 0.1173, 0.4423, 0.703], ["N", "2i", 0.4408, 0.7755, 0.5304], ["H", "2i", 0.1327, 0.9767, 0.6923], ["H", "2i", 0.1222, 0.111, 0.2504], ["H", "2i", 0.0468, 0.3597, 0.0634], ["H", "2i", 0.0674, 0.7737, 0.7388], ["H", "2i", 0.2507, 0.8803, 0.9074], ["H", "2i", 0.2471, 0.3691, 0.5062], ["H", "2i", 0.3138, 0.4648, 0.0271], ["H", "2i", 0.2719, 0.8618, 0.3262], ["H", "2i", 0.291, 0.396, 0.1705], ["H", "2i", 0.3414, 0.3297, 0.8741], ["H", "2i", 0.3995, 0.2231, 0.0301], ["Co", "1a", 0, 0, 0], ["C", "2i", 0.055, 0.8948, 0.7561], ["C", "2i", 0.2252, 0.3676, 0.0788], ["C", "2i", 0.2825, 0.3554, 0.6922], ["C", "2i", 0.331, 0.3295, 0.5837], ["C", "2i", 0.3243, 0.8188, 0.1052], ["C", "2i", 0.3885, 0.3074, 0.7927], ["C", "2i", 0.3972, 0.8004, 0.3203], ["C", "2i", 0.4481, 0.7701, 0.2132], ["C", "2i", 0.4936, 0.2509, 0.581], ["O", "2i", 0.0094, 0.4729, 0.614], ["O", "2i", 0.0971, 0.4793, 0.8004], ["O", "2i", 0.1694, 0.9549, 0.8698], ["O", "2i", 0.1823, 0.8902, 0.119], ["O", "2i", 0.246, 0.2145, 0.0459], ["O", "2i", 0.3094, 0.8554, 0.532], ["O", "2i", 0.367, 0.7829, 0.0085], ["O", "2i", 0.4798, 0.285, 0.3845]], "relaxed_in": "r²SCAN+rVV10", "before_relaxation": {"source": "a measured one from the Crystallography Open Database", "space_group": "P-1", "cell": {"a": 6.407, "b": 8.766, "c": 12.16, "alpha": 90.41, "beta": 100.41, "gamma": 102.21}, "sites": [["N", "2i", 0.1155, 0.4529, 0.6967], ["N", "2i", 0.445, 0.7836, 0.5197], ["H", "2i", 0.0348, 0.9959, 0.7245], ["H", "2i", 0.0356, 0.1803, 0.2491], ["H", "2i", 0.0708, 0.3578, 0.0729], ["H", "2i", 0.1966, 0.8844, 0.7245], ["H", "2i", 0.245, 0.886, 0.905], ["H", "2i", 0.258, 0.3644, 0.5217], ["H", "2i", 0.2834, 0.4314, 0.0288], ["H", "2i", 0.2914, 0.8558, 0.3191], ["H", "2i", 0.2982, 0.3745, 0.1513], ["H", "2i", 0.3532, 0.3408, 0.8564], ["H", "2i", 0.355, 0.209, 0.019], ["Co", "1a", 0, 0, 0], ["C", "2i", 0.0838, 0.9086, 0.7593], ["C", "2i", 0.2203, 0.354, 0.0756], ["C", "2i", 0.2851, 0.3634, 0.69], ["C", "2i", 0.3313, 0.3321, 0.5875], ["C", "2i", 0.3312, 0.8181, 0.1069], ["C", "2i", 0.3897, 0.317, 0.7886], ["C", "2i", 0.3985, 0.7998, 0.3158], ["C", "2i", 0.4496, 0.7659, 0.2142], ["C", "2i", 0.4925, 0.25, 0.5875], ["O", "2i", 0.0043, 0.479, 0.6125], ["O", "2i", 0.0913, 0.4917, 0.7858], ["O", "2i", 0.1658, 0.9467, 0.8748], ["O", "2i", 0.1891, 0.8924, 0.1173], ["O", "2i", 0.2327, 0.2047, 0.0374], ["O", "2i", 0.3093, 0.8608, 0.5193], ["O", "2i", 0.3795, 0.7811, 0.017], ["O", "2i", 0.4673, 0.2696, 0.3962]]}}, "values": {"formation_energy_eV_per_atom": -0.374, "energy_above_hull_meV_per_atom": 428, "cohesive_energy_eV_per_atom": 4.63, "band_gap_eV": 0.52, "gap_is_direct": false, "least_direct_gap_eV": 0.57, "density_g_per_cm3": 1.7, "volume_Å3_per_atom": 9.78, "magnetic_order": "ferromagnetic", "kind_of_order_is_decided_in_this_method": false, "net_moment_μB_per_formula_unit": 3.0, "covalent_groups_of_non_metals_per_formula_unit": {"C7H3N2O6": 2, "CH4O": 4}, "dimensions_of_bonding": 0, "is_polar": false, "nearest_neighbours_Å": {"H–O": 0.99, "H–C": 1.08, "N–O": 1.22, "C–O": 1.25, "C–C": 1.38, "Co–O": 2.04}, "neighbours": {"N1 and N2": "2 O at 1.22 to 1.23 Å (124 to 125° apart) and 1 C at 1.47 Å", "H1, H2, H3, H4, H6, H7, H8, H9 and H10": "1 C at 1.08 to 1.09 Å", "H5 and H11": "1 O at 0.99 Å, facing 1 O at 1.61 to 1.65 Å (O–H···O 161 to 172°)", "Co": "6 O (2 at 2.04, 2 at 2.07 and 2 at 2.09 Å) [CoO₆ octahedron]", "C1 and C2": "3 H at 1.09 Å and 1 O at 1.42 to 1.43 Å", "C3 and C9": "2 C at 1.38 to 1.39 Å and 1 N at 1.47 Å", "C4, C6 and C7": "1 H at 1.08 Å and 2 C at 1.38 to 1.39 Å (C–C–C 116 to 119°)", "C5": "2 O at 1.25 and 1.27 Å (125° apart) and 1 C at 1.50 Å", "C8": "3 C (2 at 1.39 and 1 at 1.50 Å)", "O1, O2, O6 and O8": "1 N at 1.22 to 1.23 Å", "O3 and O5": "1 H at 0.99 Å, 1 C at 1.42 to 1.43 Å and 1 Co at 2.04 to 2.09 Å (C–O–Co 123 to 129°)", "O4": "1 C at 1.25 Å and 1 Co at 2.07 Å (C–O–Co 130°)", "O7": "1 C at 1.27 Å"}, "lowest_mixture_of_other_formulas": [{"formula": "NH4HCO3", "space_group": "Pccn", "share_of_atoms": 0.656, "formation_energy_eV_per_atom": -0.965, "structure_is_from": "the Materials Project"}, {"formula": "C", "share_of_atoms": 0.213}, {"formula": "CoCO3", "space_group": "R-3c", "share_of_atoms": 0.082, "formation_energy_eV_per_atom": -1.426, "structure_is_from": "the Materials Project"}, {"formula": "H2O", "space_group": "R-3", "share_of_atoms": 0.049, "formation_energy_eV_per_atom": -1.067, "structure_is_from": "the Materials Project"}], "energy_above_that_mixture_meV_per_atom": 428}, "measured": ["The calculation began from the structure of COD 2225561 (Sarkar et al., Acta Crystallographica E, 2010, doi:10.1107/S1600536810007580)."], "notes_on_the_results": {"notes": ["The lowest orders that were compared lie within 1 meV per magnetic atom of each other, so in this method the crystal would order only below about 10 K, if at all, unless other pairs of spins couple more strongly.", "Its volume ends 9% smaller than in the measured structure from which it began. The calculation leaves out thermal and zero-point expansion.", "The strongest bonds, judged by their lengths, form separate CoC₁₈O₁₆N₄H₂₂ groups, and the shortest contact between those is H–O at 1.61 Å. Between atoms other than H it is O–O at 2.60 Å.", "The magnetic order is undecided, since the lowest states are too close to rank with confidence.", "The band gap is indirect, from the zone-boundary point k = (0, 0, 0.5) to the zone-boundary point k = (−0.5, 0.5, 0.5). Both edges of the gap belong to the minority spin. The least direct gap within one spin lies at the zone-boundary point k = (−0.5, 0.5, 0.5). Here k is in the reciprocal axes of the conventional cell."]}, "run_times": {"relaxation_and_ground_state": ["The learned potential PET-OMat, first guess at the structure, which DFT may not use (61 atoms): 33 s on 4 vCPUs (AMD EPYC).", "r²SCAN+rVV10 single point, 42 runs: from 13 s (61 atoms, 24 k-points, light settings) to 2.3 min (61 atoms, 96 k-points, spin-polarised) on 16 vCPUs, summing to 25 min.", "r²SCAN+rVV10 relaxation, 13 runs (spin-polarised): from 22 s (61 atoms, 18 k-points, 2 steps) to 9.2 min (122 atoms, 16 k-points, 24 steps) on 16 vCPUs, summing to 39 min.", "r²SCAN+rVV10 single point with band energies, 2 runs (61 atoms, 72 k-points, spin-polarised): 84 s (bands at 30 k-points) and 4.9 min (bands at 139 k-points) on 16 vCPUs (Intel Xeon).", "Together these used 19 vCPU-hours."]}}